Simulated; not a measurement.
{"formula": "FePdP6", "space_group": "C2/m", "property": "orbital make-up of the electronic states", "method": {"name": "r²SCAN, with Löwdin's projections of the states", "program": "our DFT code", "known_error": "In our tests on 61 crystals, our DFT code and VASP agreed within 0.05 eV on a centre and 1 point on a share nine times in ten, but another choice of orbitals often changes a share by 10 to 60% of itself, and typically moves a centre by 0.1 eV, or by 0.3 for an early metal's d and 0.7 for a metal's p."}, "notes": ["Our DFT code projects the states on free atoms' orbitals, made orthogonal by Löwdin's method, and our own script averages over energy, so counts and shares are approximate.", "A shell's centre is the mean energy of the middle 80% of its filled states, over all its element's atoms, and its marks are the means around their 10% and 90% points. Its count includes its share of the bonds, so a formally empty shell has one too.", "Energies are from the Fermi level, and states are counted down to −12 eV, or −17 for P 3p. A shell may have gaps between its marks, so its centre is a mean and needn't be a level. Weight in a distant band can pull a mark far out, and the centre too.", "Densities of states are of both spins, and are converged to about 5%, except beside narrow peaks and in dips. Those at the Fermi level are averaged over about 0.1 eV, so beside a steep edge they take in its tail.", "The rest of the states lies in shells that aren't named, such as most elements' outer s, or in no orbital, as between the atoms. Most metals' empty p shells aren't projected on, so their neighbours' counts and shares take in part of that weight.", "The remaining notes are on the crystal's structure and ground state.", "r²SCAN puts the magnetic metals Cr, Fe and Co too low in energy beside many of their compounds, so one that has been made can seem unstable, most of all where that element is among its competing phases."], "structure": {"cell": {"a": 11.12, "b": 7.895, "c": 7.911, "beta": 134.63}, "sites": [["Fe", "4e", 0.25, 0.25, 0], ["Pd", "4f", 0.25, 0.25, 0.5], ["P", "4i", 0.1364, 0, 0.2739], ["P", "4i", 0.1464, 0, 0.9891], ["P", "8j", 0.0144, 0.3526, 0.6557], ["P", "8j", 0.1469, 0.3581, 0.1336]], "relaxed_in": "r²SCAN", "starting_structure": "a calculated one from the Alexandria database"}, "values": {"filled_shells": {"Fe 3d": {"electrons_per_atom": 7.1, "centre_eV": -2.28, "lower_mark_eV": -4.9, "upper_mark_eV": -1.2}, "Pd 4d": {"electrons_per_atom": 8.9, "centre_eV": -5.24, "lower_mark_eV": -7.4, "upper_mark_eV": -3.5}, "P 3p": {"electrons_per_atom": 3.4, "centre_eV": -4.75, "lower_mark_eV": -9.9, "upper_mark_eV": -1.8}}, "states_at_the_fermi_level_per_eV_per_atom": 0.045, "mean_states_per_eV_per_atom_in_ranges_from_the_fermi_level": {"−1.5 to 0 eV": 0.3, "−0.3 to 0 eV": 0.028, "0 to 0.3 eV": 0.12, "0 to 1.5 eV": 0.35}, "shares_at_the_fermi_level_percent": {"P 3p": 50, "Pd 4d": 15, "Fe 3d": 12, "the rest": 22}, "states_at_the_fermi_level_per_eV_per_atom_of_its_element": {"Fe 3d": 0.044, "Pd 4d": 0.055, "P 3p": 0.03}}, "ground_state": {"method": "r²SCAN", "program": "our DFT code", "energy_above_hull_meV_per_atom": 24, "magnetic_order": "none"}, "notes_on_the_results": {"notes": ["Within 1.5 eV of the Fermi level the density of states, per eV and atom and averaged over about 0.1 eV, is highest (0.94) at the lower end of that range. Within 1.5 eV of the Fermi level it is lowest (0.026) at −0.20 eV."]}, "run_times": {"this_property": ["Our DFT code, r²SCAN single point with density of states (16 atoms, 7×7×7 k-mesh, 12×12×12 k-mesh for the density of states): 65 s on 16 vCPUs (AMD EPYC)."]}}